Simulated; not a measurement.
{"formula": "CeAs", "space_group": "Fm-3m", "property": "a calculation that gave no result", "of": {"calculation": "magnetocrystalline anisotropy", "settings": {"functional": "r2SCAN", "self-consistent": false}}, "method": {"name": "magnetocrystalline anisotropy, for the crystal as relaxed in r²SCAN+rVV10", "program": "dft"}, "notes": ["The remaining notes are on the crystal's structure and ground state.", "r²SCAN leaves the 4f electron of trivalent Ce at the Fermi level, which can make an insulator a metal. A partly filled 4f shell has several states in r²SCAN, and a calculation can end in one that is up to 0.1 eV per atom above the lowest.", "r²SCAN+rVV10 can give a metal moments that are too large, or that the real one lacks, and can choose the wrong order."], "caution": "The crystal's structure or ground state is in some doubt; see the notes after the results.", "structure": {"cell": {"a": 6.054}, "sites": [["Ce", "4a", 0, 0, 0], ["As", "4b", 0.5, 0.5, 0.5]], "relaxed_in": "r²SCAN+rVV10", "starting_structure": "a measured one from the Crystallography Open Database"}, "ground_state": {"method": "r²SCAN+rVV10", "program": "dft", "energy_above_hull_meV_per_atom": 0, "magnetic_order": "ferromagnetic", "kind_of_order_is_decided_in_this_method": false}, "notes_on_the_results": {"notes": ["No orbital moments are given, since the spins' response to spin–orbit coupling could not be solved. By its cubic symmetry the crystal has no anisotropy of second order.", "The remaining notes are on the crystal's structure and ground state.", "The magnetic order is undecided, since the lowest states are too close to rank with confidence."]}, "run_times": {"this_calculation": ["r²SCAN single point with force-theorem magnetic anisotropy, stopped by an error (2 atoms, 9×9×9 k-mesh, spin-polarised): 9 s on 16 vCPUs (AMD EPYC)."]}}